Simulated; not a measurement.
{"formula": "LaY2ScSe4", "space_group": "P2/m", "property": "optical response and colour of a metal", "method": {"name": "r²SCAN", "program": "dft", "known_error": "In our tests on 21 metals, its reflectance near 633 nm missed the measured one by 4 percentage points in the median, but by 19 to 28 in copper, TiN and AuAl₂, and in an earlier test by 38 in VN."}, "notes": ["The spectrum is that of independent particles, without local fields or spin–orbit coupling. The free electrons' damping isn't calculated, but taken as 0.1 eV. The transitions between bands are smeared by 0.1 eV, and their lifetimes, which would smooth peaks and dips, are left out.", "A reflectance is a flat surface's at normal incidence, and the colour is that of its mirror reflection in daylight. They and ε are means over polarisations. The film is free-standing and has that mean ε, and the sunlight is AM1.5G. The sphere is far smaller than the wavelength, and a value for a range is a mean over photon energy. The dip is the lowest clear local minimum from 390 to 750 nm, and its place is only rough.", "r²SCAN misplaces the f levels of La, so the transitions from or to them are unreliable.", "The lowest plasmon is taken as the first energy at which ε₁ rises through zero with an ε₂ under 2, or under 5 if that zero is sharp. The strongest peak of energy loss can lie far higher. Over 8 eV ε₁ often grazes zero, so the plasmon can be many eV wide, and another zero could have counted. Its energy hasn't been tested against measurement."], "structure": {"cell": {"a": 7.078, "b": 4.079, "c": 7.124, "beta": 109.23}, "sites": [["La", "1a", 0, 0, 0], ["Y", "1e", 0.5, 0.5, 0], ["Y", "1g", 0.5, 0, 0.5], ["Sc", "1f", 0, 0.5, 0.5], ["Se", "2m", 0.2462, 0, 0.7344], ["Se", "2n", 0.2575, 0.5, 0.2672]], "relaxed_in": "r²SCAN", "starting_structure": "a calculated one from the Alexandria database"}, "values": {"unscreened_plasma_energy_of_free_electrons_eV": 5.38, "least_unscreened_plasma_energy_over_polarisations_eV": 5.28, "polarisation_of_plasmon_and_onset": "none, as they are those of the mean ε", "lowest_plasmon_eV": 16.4, "interband_onset_eV": null, "reflectance_percent": {"450 nm": 13, "550 nm": 40, "633 nm": 56, "650 nm": 60}, "permittivity_at_633_nm": {"ε1": -3.2, "ε2": 2.9}, "dip_in_reflectance": {"wavelength_nm": 400, "reflectance_percent": 7}, "interband_ε2": {"0.5 eV": 12, "0.75 eV": 4.5, "1 eV": 3.5, "1.25 eV": 3.0, "1.5 eV": 2.6, "2 eV": 2.6, "3 eV": 1.3, "5 eV": 6.9}, "plasmonic_quality_−ε1/ε2_at_633_nm": 1.1, "colour_CIELAB": {"L*": 70, "a*": 3, "b*": 40, "C*": 40}, "sunlight_absorbed_by_an_opaque_piece_percent": 37, "daylight_through_a_10_nm_film_percent": 73, "width_of_hyperbolic_range_eV": 0.0, "absorption_of_a_small_sphere_in_water_um2_per_um3": {"400 to 700 nm": 44, "700 to 1350 nm": 10}, "mean_interband_ε2_from_800_to_2500_nm": 4.2}, "ground_state": {"method": "r²SCAN", "program": "dft", "energy_above_hull_meV_per_atom": 52, "magnetic_order": "none"}, "notes_on_the_results": {"notes": ["The free electrons' plasma energy is 5.38 eV (5.5 nearly perpendicular to the ab plane, 5.3 along b and 5.3 at 3° from a). The mean ε₁ first rises through zero at 2.62 eV, but with an ε₂ of 2.1 that is too damped to count as a plasmon. With such a loss a zero counts only if its width is under a fifth of its energy, and this one's width is 0.99 eV. The lowest zero that is sharp, or has little loss, is the plasmon at 16.40 eV.", "Up to 8 eV, the mean ε₂ of the transitions between bands has a local peak of 8.3 at 6.7 eV. It is already over 1 at 0.3 eV, the lowest energy that is looked at, so no onset is given. A clear window, in which it stays under 1 just above the plasmon, is looked for only where the plasmon lies under 5 eV.", "At 633 nm, by axis, ε is −3.6 + 2.6i nearly perpendicular to the ab plane, −3.2 + 3.0i at 10° from a and −2.8 + 3.3i along b. Depending on the polarisation, the reflectance runs from 51 to 61%, a contrast of 10 points.", "Between 0.5 and 5 eV, a small sphere of it in water absorbs with its most prominent peak at 1.95 eV, where its cross-section for each volume is 71 μm² per μm³ and ε is −3.6 + 2.5i for the polarisation that absorbs most. The sphere's plasmon needs ε₁ near −3.5 and a small ε₂.", "From 6.87 eV to 7.67 eV, ε₁ is negative for one polarisation and positive for another, and that is the widest of several such stretches. But to count as hyperbolic it has to be larger in size than ε₂ in both, and no such range is 0.05 eV wide. Within that stretch it comes nearest at 7.29 eV, where ε is −0.76 + 7.4i at 26° from a and 0.79 + 7.6i at 45° from c."]}, "run_times": {"this_property": ["r²SCAN single point with independent-particle optics (8 atoms, 324 k-points, 138 bands, k·p interpolation between the k-points): 3.4 min on 4 vCPUs (AMD EPYC)."]}}